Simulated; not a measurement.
{"formula": "CrMnCoGe", "space_group": "F-43m", "property": "magnetocrystalline anisotropy and orbital moments", "method": {"name": "r²SCAN with spin–orbit coupling, by second variation with a local stand-in for r²SCAN's exchange–correlation kernel in the spins' response", "program": "dft", "known_error": "We haven't tested its orbital moments against measurements."}, "notes": ["In the calculated order, spins are opposed in all of the Cr–Mn pairs at 2.54 Å and in all of the Co–Cr pairs at 2.94 Å. The real crystal's pattern can be another.", "Orbital moments are means over a site's atoms, within atomic spheres, in second variation, and positive where parallel to the atom's spin.", "The finest k-mesh has 729 points, with 41 empty bands and a smearing of 0.1 eV.", "The remaining notes are on the crystal's structure and ground state.", "r²SCAN can give a metal moments that are too large, or that the real one lacks, and can choose the wrong order."], "values": {"anisotropy_constant_MJ_per_m3": null, "spin_magnetisation_T": 0.46, "orbital_moments_μB": {"spins along a": {"Cr": -0.007, "Mn": 0.009, "Co": 0.042}}}, "structure": {"cell": {"a": 5.872}, "sites": [["Cr", "4a", 0, 0, 0], ["Mn", "4c", 0.25, 0.25, 0.25], ["Co", "4b", 0.5, 0.5, 0.5], ["Ge", "4d", 0.75, 0.75, 0.75]], "relaxed_in": "r²SCAN", "starting_structure": "a calculated one from the Open Quantum Materials Database"}, "ground_state": {"method": "r²SCAN", "program": "dft", "energy_above_hull_meV_per_atom": 0, "magnetic_order": "ferrimagnetic"}, "notes_on_the_results": {"notes": ["Spin–orbit coupling is added to the collinear state by second variation. In r²SCAN the spin moments within atomic spheres are Cr −2.65, Mn 3.47, Co 1.36, Ge 0.06 μB.", "The crystal and its order are cubic, so to second order in the coupling no direction is favoured. The fourth-order constant that is left isn't calculated. In a metal it is usually some hundredths of a MJ/m³, but can be much more where an atom has a large orbital moment."]}, "run_times": {"this_property": ["r²SCAN single point with force-theorem magnetic anisotropy (4 atoms, 9×9×9 k-mesh, spin-polarised): 23 s on 4 vCPUs (AMD EPYC)."]}}